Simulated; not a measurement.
{"formula": "Sr3VSi2O8", "space_group": "P-3m1", "property": "Bader charges", "method": {"name": "r²SCAN+U (U = 1 eV on V), with Bader's analysis of the density", "program": "our DFT code", "known_error": "In our tests on over 100 crystals, our DFT code's and VASP's mean charges of an element differed by 0.01 e in the median, and by about 0.3 e at most, in perchlorates, where our DFT code's match a calculation with all the electrons."}, "notes": ["Sites are numbered by element in the order of the structure's list, and are given only where an element's atoms differ by 0.05 e or more.", "A Bader charge is not an oxidation state: in a salt it's usually smaller, and in an alloy it also counts how the atoms share the space.", "Our own script averages the atoms' charges, and gives any maximum of the density on a bond between two like atoms of a non-metal or metalloid to those atoms.", "The remaining notes are on the crystal's structure and ground state.", "In our tests on oxides, the gap in r²SCAN with a U missed measured ones by 0.5 eV on average, and was about as often too wide as too narrow.", "r²SCAN+U can choose the wrong magnetic order, or give one to a crystal that really has none."], "structure": {"cell": {"a": 5.474, "c": 6.98}, "sites": [["Sr", "1a", 0, 0, 0], ["Sr", "2d", "1/3", "2/3", 0.3424], ["V", "1b", 0, 0, 0.5], ["Si", "2d", "1/3", "2/3", 0.7832], ["O", "2d", "1/3", "2/3", 0.0112], ["O", "6i", 0.1741, 0.8259, 0.6914]], "relaxed_in": "r²SCAN+U (U = 1 eV on V)", "starting_structure": "a calculated one from the Alexandria database"}, "values": {"mean_charges_e": {"Sr": 1.64, "V": 1.56, "Si": 3.3, "O": -1.63}, "charges_of_unlike_sites_e": {"Sr1": 1.68, "Sr2": 1.61}, "mean_basin_volumes_Å3": {"Sr": 16.3, "V": 9.5, "Si": 2.7, "O": 14.6}}, "ground_state": {"method": "r²SCAN+U", "program": "our DFT code", "energy_above_hull_meV_per_atom": 4, "magnetic_order": "antiferromagnetic"}, "run_times": {"this_property": ["Our DFT code, r²SCAN+U single point with Bader charges (28 atoms, 144 k-points, spin-polarised): 34 s on 16 vCPUs (AMD EPYC)."]}}